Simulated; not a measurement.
{"formula": "Ca4AgZn2", "space_group": "I4/mmm", "property": "relaxed structure and formation energy", "method": {"name": "r²SCAN", "program": "dft", "known_error": "On alloys and other crystals with few anions or none in our tests, it missed measured formation enthalpies by 0.05 eV per atom and volumes by 1.5% on average. Its competing phases and elements may have used any of our builds. Put on one zero, their energies agreed within 0.13 meV per atom in nine of ten, but about one magnetic run in fifty ended in another state."}, "notes": ["A learned potential took the relaxation's first steps, and DFT finished it. No distortion of lower symmetry was looked for, except any that an order of spins or orbitals brings, so the crystal may be unstable against one.", "In our tests the cohesive energies of 22 transition metals missed by 0.4 eV per atom on average, and a compound carries its elements' errors in proportion.", "The states at the Fermi level are averaged over about 0.1 eV.", "The formation energy is relative to fcc Ca, fcc Ag and hcp Zn.", "Our list of phases has no other structure of this formula, so none was compared."], "values": {"formation_energy_eV_per_atom": -0.159, "energy_above_hull_meV_per_atom": 84, "cohesive_energy_eV_per_atom": 2.18, "band_gap_eV": 0.0, "states_at_fermi_level_per_eV_per_atom": 0.62, "unenhanced_sommerfeld_coefficient_mJ_per_K2_per_mol_of_atoms": 1.46, "density_g_per_cm3": 3.35, "volume_Å3_per_atom": 28.29, "magnetic_order": "antiferromagnetic", "kind_of_order_is_decided_in_this_method": true, "net_moment_μB_per_formula_unit": 0.0, "dimensions_of_bonding": 3, "is_polar": false, "nearest_neighbours_Å": {"Ca–Ag": 3.18, "Ca–Zn": 3.18}, "neighbours": {"Ca": "2 Ag at 3.18 Å, 4 Zn at 3.18 Å and 6 Ca (2 at 3.64 and 4 at 3.69 Å)", "Ag": "8 Ca at 3.18 Å [cube]", "Zn": "8 Ca at 3.18 Å"}, "shortest_distances_of_other_pairs_Å": {"Zn–Zn": 3.64, "Ag–Zn": 3.69}, "lowest_mixture_of_other_formulas": [{"formula": "Ca5Ag2Zn", "space_group": "I4/mcm", "share_of_atoms": 0.571, "formation_energy_eV_per_atom": -0.237, "structure_is_from": "Alexandria"}, {"formula": "CaZn", "space_group": "Pnma", "share_of_atoms": 0.429, "formation_energy_eV_per_atom": -0.252, "structure_is_by_analogy": true}], "energy_above_that_mixture_meV_per_atom": 84}, "structure": {"cell": {"a": 7.379, "c": 7.274}, "sites": [["Ca", "8f", 0.25, 0.25, 0.25], ["Ag", "2a", 0, 0, 0], ["Zn", "4c", 0, 0.5, 0]], "relaxed_in": "r²SCAN", "before_relaxation": {"source": "a calculated one from the Alexandria database", "space_group": "I4/mmm", "cell": {"a": 7.409, "c": 7.338}, "sites": [["Ca", "8f", 0.25, 0.25, 0.25], ["Ag", "2a", 0, 0, 0], ["Zn", "4c", 0, 0.5, 0]]}}, "notes_on_the_results": {"notes": ["The hull is built from a list of measured and predicted phases of these elements, in the same method. Most of those were relaxed by a learned potential and then loosely by DFT, which in a few left the potential's cell as it was. Unlike the crystal, the competing phases and elements weren't searched for opposed orders of spins that no one atom holds, which could lower some of them.", "Each spin is spread over several atoms or lies between them. The spin density's absolute value adds up to 1.36 μB per formula unit, and the moments within atomic spheres, without their signs, to 0.27. The state that counts as parallel spins has a net moment of 0.87 μB per formula unit, though part of that state's own spin density is opposed, so that its absolute value adds up to 1.51. DFT often gives a metal weak moments that the real one lacks, so this one's may not be real."]}, "run_times": {"relaxation_and_ground_state": ["The learned potential PET-MAD, first guess at the structure, which DFT may not use (7 atoms): 18 s on 4 vCPUs (AMD EPYC).", "r²SCAN single point, 11 runs: from 5 s (7 atoms, 192 k-points, light settings) to 79 s (14 atoms, 96 k-points, spin-polarised, light settings) on 4 vCPUs, summing to 4.9 min.", "r²SCAN single point, 2 runs (14 atoms, spin-polarised, light settings): 18 s (96 k-points) and 46 s (108 k-points) on 16 vCPUs.", "r²SCAN relaxation (7 atoms, 192 k-points, spin-polarised, 4 steps): 19 s on 16 vCPUs (AMD EPYC).", "r²SCAN single point, 15 runs (spin-polarised): from 8 s (7 atoms, 72 k-points, light settings) to 6.1 min (14 atoms, 64 k-points, light settings) on 4 vCPUs (Intel Xeon), summing to 28 min.", "r²SCAN single point with band energies (14 atoms, 256 k-points, bands at 88 k-points, spin-polarised): 4.3 min on 4 vCPUs (Intel Xeon).", "Together these used 2.9 vCPU-hours."]}}